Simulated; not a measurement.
{"formula": "MnAg5Au6", "space_group": "Immm", "property": "electric field gradients and quadrupole couplings", "method": {"name": "r²SCAN", "program": "dft", "known_error": "These runs use the DFT code's usual PAW data, as the ground state did."}, "notes": ["The gradients are for atoms at rest. Vzz is the tensor's principal value of largest size. A coupling is the size of eQVzz/h, for the isotope's tabulated quadrupole moment Q (Stone, IAEA, INDC(NDS)-0833, 2021). A site's number counts its element's sites in the structure's order.", "Spin–orbit coupling is left out, which can move the gradients at and beside Au. In our tests it moved some heavy elements' by next to nothing, and Bi's in Bi₂Se₃ by over half.", "The remaining notes are on the crystal's structure and ground state.", "A non-collinear magnetic order, of which none was calculated, may be lower.", "r²SCAN can give a metal moments that are too large, or that the real one lacks, and can choose the wrong order."], "caution": "Some of these results are doubtful; see the notes after them.", "structure": {"cell": {"a": 4.123, "b": 8.151, "c": 12.309}, "sites": [["Mn", "2a", 0, 0, 0], ["Ag", "2d", 0.5, 0, 0.5], ["Ag", "4i", 0, 0, 0.3369], ["Ag", "4j", 0.5, 0, 0.1708], ["Au", "4h", 0, 0.2615, 0.5], ["Au", "8l", 0, 0.2446, 0.1646]], "relaxed_in": "r²SCAN", "starting_structure": "a calculated one from the Alexandria database"}, "values": {"sites": {"Mn": {"Vzz_1e21_V_per_m2": -1.47, "asymmetry": 0.33, "isotope": "55Mn", "quadrupole_coupling_size_MHz": 11.8, "highest_NQR_line_MHz": 3.46}, "Ag1": {"Vzz_1e21_V_per_m2": 2.12, "asymmetry": 0.89}, "Ag2": {"Vzz_1e21_V_per_m2": -1.69, "asymmetry": 0.11}, "Ag3": {"Vzz_1e21_V_per_m2": -2.73, "asymmetry": 0.29}, "Au1": {"Vzz_1e21_V_per_m2": 7.07, "asymmetry": 0.54, "Vzz_axis": "along b", "isotope": "197Au", "quadrupole_coupling_size_MHz": 93.5, "highest_NQR_line_MHz": 48.9}, "Au2": {"Vzz_1e21_V_per_m2": 5.41, "asymmetry": 0.28, "Vzz_axis": "at 34° to its shortest bond (to Mn)", "isotope": "197Au", "quadrupole_coupling_size_MHz": 71.6, "highest_NQR_line_MHz": 36.3}}}, "ground_state": {"method": "r²SCAN", "program": "dft", "energy_above_hull_meV_per_atom": 16, "magnetic_order": "antiferromagnetic"}, "notes_on_the_results": {"notes": ["At Au2, a coarser mesh of k-points changes the gradient by 6%.", "By Löwdin's projections in the DFT code, Au1's d orbitals hold 9.77 electrons, and dxy + dx²−y² − (dxz + dyz)/2 − dz² is −0.01, with z along the axis of Vzz; Au2's d orbitals hold 9.78 electrons, and dxy + dx²−y² − (dxz + dyz)/2 − dz² is 0.00, with z along the axis of Vzz. These counts move charge from anions to cations, so they compare only between sites with like neighbours, and to about 0.03 electron. A positive imbalance makes Vzz more positive, but uneven p orbitals, which aren't counted, often outweigh it.", "The gradient at Au1 and Au2 is less sure than the known error says. Those of linear gold(I) were 11 to 38% too small, and those of square-planar gold(III) up to 1.9 mm/s off, most of all where the measured one is near zero.", "At Mn, Ag1, Ag2 and Ag3, a coarser mesh of k-points may change the gradient by up to a quarter, or by 0.04 × 10²¹ V/m² where it is small.", "The gradients are those of the magnetic state, whose order, uneven filling of the orbitals or slight distortion can give a site a gradient or an asymmetry that the structure's symmetry forbids. Where it makes a site's atoms differ, the largest is given. Vzz runs from +5.03 to +5.41 at Au2. An NQR line leaves out the hyperfine field of that order, which would split it.", "Where the asymmetry is near 1, Vzz's sign and axis say little."]}, "run_times": {"this_property": ["r²SCAN single point with electric field gradients (24 atoms, 540 k-points, spin-polarised): 5.2 min on 60 vCPUs (Intel Xeon).", "r²SCAN single point with electric field gradients on a coarser k-mesh as a check, 3 runs (24 atoms, 225 k-points, spin-polarised): 1.9 to 3.9 min each on 16 vCPUs (Intel Xeon), summing to 7.8 min.", "r²SCAN search for the lowest filling of the orbitals with electric field gradients on a coarser k-mesh as a check (24 atoms, 225 k-points, spin-polarised): 2.9 min on 16 vCPUs (Intel Xeon).", "r²SCAN single point (24 atoms, 288 k-points, spin-polarised): 1.8 min on 16 vCPUs (AMD EPYC).", "Together these used 8.5 vCPU-hours."]}}